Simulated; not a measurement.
{"formula": "Ca2CuRuO6", "space_group": "P2_1/c", "property": "lattice thermal conductivity", "of": {"temperature_K": 300}, "method": {"name": "the phonons' Boltzmann equation with three-phonon, four-phonon and isotope scattering but none by spins, and wave-like tunnelling between branches, on forces from r²SCAN", "program": "The DFT code, phono3py 4.13 and FourPhonon 1.3, with our own scripts for the force constants", "known_error": "In our test of r²SCAN near 300 K on 44 crystals that are bonded in three dimensions, it lay typically 13% above single crystals' measured values and 50% above polycrystals', and one in ten was off by a factor of 2. None of those was a metal or a magnet, or held hydrogen."}, "notes": ["The crystal is taken as perfectly ordered, and any mixing of its elements on one kind of site, as in a solid solution, would usually lower the conductivity, and greatly if their masses differ widely.", "The conductivity is a mean over directions, for the perfect lattice as it is at 0 K, whether or not that survives to this temperature.", "The force constants were fitted to the forces in 70 randomly displaced supercells, without the long-range forces of Born charges, for which the crystal's gap in r²SCAN is too narrow.", "The forces are those of the ferrimagnetic state that was calculated, at 0 K. Heat that the spins carry is left out, and so is their scattering of phonons. That scattering would lower the lattice's part, above all where the spins are disordered. In our test at 300 K, MnF₂, MnO and MnTe, and NiO and Fe₂O₃ with a U, came out at 0.7 to 1.4 times their measured conductivities, but Cr₂O₃ at 3.4 times.", "The strongest bonds set the cubic forces' share, which says little of a loosely held atom.", "The carriers' medians are weighted by the heat that each mode carries, and that of the free path needn't be the product of the other two. These medians follow whichever modes still carry the heat, so more scattering can raise them.", "Branches are counted from the lowest at each wavevector.", "The phonons' mesh has 315 wavevectors, and a listed mode's share of the heat is that of all its equivalent wavevectors together. The modes nearest Γ also stand for the longer waves that the mesh misses, so their shares, and those of the lowest frequencies, depend on the mesh.", "Tunnelling between branches is in the conductivity, and is left out of the shares of the heat and of the medians.", "An element's sites are numbered in the order in which the structure lists them.", "The heat capacity and the diffusivity too are the vibrations' alone.", "Wavevectors q are in the reciprocal axes of the conventional cell.", "The remaining notes are on the crystal's structure and ground state.", "r²SCAN binds monovalent Cu in oxides too weakly against divalent Cu and the metal, by about 0.1 eV for each Cu atom in our test against measurement. So it makes Cu₂O unstable against CuO and Cu, though the real one is stable.", "r²SCAN can choose the wrong magnetic order, or give one to a crystal that really has none."], "caution": "The crystal's structure or ground state is in some doubt; see the notes after the results.", "values": {"conductivity_W_per_m_K": 4.7, "conductivity_by_axis_W_per_m_K": {"a": 4.4, "b": 4.3, "c": 4.7}, "principal_conductivities_W_per_m_K": [4.3, 4.3, 5.4], "isotopically_pure_conductivity_W_per_m_K": 4.7, "conductivity_in_100_nm_grains_W_per_m_K": 3.6, "conductivity_by_axis_within_one_100_nm_grain_W_per_m_K": {"a": 3.4, "b": 3.4, "c": 3.7}, "frequency_below_which_heat_is_carried_in_100_nm_grains_cm-1": {"50%": 91, "90%": 225}, "percent_of_heat_by_the_lowest_three_branches_in_100_nm_grains": 62, "lattice_thermal_diffusivity_mm2_per_s": 1.6, "isochoric_heat_capacity_MJ_per_m3_K": 2.99, "heat_carriers": {"median_free_path_nm": 24, "median_speed_km_per_s": 3.5, "median_lifetime_ps": 5.5, "percent_of_heat_capacity_that_carries_half_the_heat": 0.63}, "frequency_below_which_heat_is_carried_cm-1": {"50%": 81, "90%": 202}, "percent_of_heat_by_frequency_cm-1": {"0 to 50": 20, "50 to 100": 45, "100 to 150": 16, "150 to 200": 8, "200 to 250": 4, "250 to 300": 2, "over 300": 4}, "percent_of_heat_by_branch": {"1": 21, "2": 22, "3": 27, "4": 5, "5": 3, "6": 1, "7 to 60": 21}, "modes_that_carry_the_most_heat": [{"branch": 3, "at": "q = (1/9, 0, 0)", "equivalent_wavevectors": 2, "frequency_cm-1": 61, "speed_km_per_s": 7.0, "lifetime_ps": 17, "percent_of_heat": 4.3}, {"branch": 3, "at": "q = (0, 1/7, 1/5)", "equivalent_wavevectors": 4, "frequency_cm-1": 91, "speed_km_per_s": 7.0, "lifetime_ps": 8.9, "percent_of_heat": 3.9}, {"branch": 3, "at": "q = (1/9, 0, −1/5)", "equivalent_wavevectors": 2, "frequency_cm-1": 56, "speed_km_per_s": 6.8, "lifetime_ps": 15, "percent_of_heat": 3.4}, {"branch": 3, "at": "q = (0, 1/7, 0)", "equivalent_wavevectors": 2, "frequency_cm-1": 60, "speed_km_per_s": 6.6, "lifetime_ps": 11, "percent_of_heat": 2.9}, {"branch": 3, "at": "q = (0, 0, 1/5)", "equivalent_wavevectors": 2, "frequency_cm-1": 64, "speed_km_per_s": 7.1, "lifetime_ps": 10, "percent_of_heat": 2.7}, {"branch": 3, "at": "q = (1/9, 1/7, 0)", "equivalent_wavevectors": 4, "frequency_cm-1": 85, "speed_km_per_s": 6.6, "lifetime_ps": 6.5, "percent_of_heat": 2.6}, {"branch": 2, "at": "q = (0, 1/7, 0)", "equivalent_wavevectors": 2, "frequency_cm-1": 38, "speed_km_per_s": 4.3, "lifetime_ps": 21, "percent_of_heat": 2.3}, {"branch": 3, "at": "q = (1/9, 1/7, −1/5)", "equivalent_wavevectors": 4, "frequency_cm-1": 82, "speed_km_per_s": 6.6, "lifetime_ps": 5.5, "percent_of_heat": 2.2}], "heat_capacity_weighted_anharmonic_linewidth_percent_of_frequency": 2.6, "cubic_forces_at_classical_thermal_displacements_percent_of_harmonic": 18, "four_phonon_percent_of_heat_carrying_phonons_scattering": 9, "tunnelling_percent_of_conductivity": 13}, "structure": {"cell": {"a": 5.322, "b": 5.499, "c": 9.24, "beta": 124.95}, "sites": [["Ca", "4e", 0.2343, 0.0587, 0.7486], ["Cu", "2a", 0, 0, 0], ["Ru", "2d", 0.5, 0, 0.5], ["O", "4e", 0.1582, 0.1977, 0.454], ["O", "4e", 0.2573, 0.7086, 0.451], ["O", "4e", 0.3454, 0.026, 0.2532]], "relaxed_in": "r²SCAN", "starting_structure": "a calculated one from the Alexandria database"}, "ground_state": {"method": "r²SCAN", "program": "dft", "energy_above_hull_meV_per_atom": 31, "magnetic_order": "ferrimagnetic"}, "notes_on_the_results": {"notes": ["The direction of the lowest principal value lies along b.", "The conductivity would be 10% higher without four-phonon scattering, and unchanged in the relaxation-time approximation.", "Our own correction for the longest sound waves, which phono3py's mesh samples poorly, gives 15% of the conductivity.", "The grains' walls are taken to scatter every phonon. The conductivity in grains includes 0.62 W/(m K) of tunnelling, which was calculated again with the walls' scattering added to the modes' widths. The values by axis within one grain include tunnelling.", "Tunnelling isn't calculated again for the mean values without four-phonon scattering and with one isotope of each element, but is held at 0.62 W/(m K).", "By the fitted force constants, the lowest optical mode at Γ is 105 cm⁻¹, with 40% of its kinetic energy on Ru, 27% on O (14% on O1 and 12% on O2) and 25% on Ca; and the lowest mode of the waves that double the cell, at q = (0, 0, 1/2), is 79 cm⁻¹, moving the atoms mostly along a, with 33% of its kinetic energy on Ru, 27% on O (10% on O1), 24% on Ca and 16% on Cu. A mode can be low because its atoms are heavy, so these shares needn't show which atom is held most loosely.", "A separate calculation of its harmonic spectrum, by frozen waves, found no imaginary mode at its own wavevectors.", "The remaining notes are on the crystal's structure and ground state.", "Without a U, the gap in r²SCAN of a compound with moments on an open d shell can be several times too narrow.", "The ground state leaves out spin–orbit coupling, which is strong on Ru, and can change or remove the moments, and with them the order and any gap."]}, "run_times": {"this_property": ["Drawing of randomly displaced supercells: 3 s on 4 vCPUs (Intel Xeon).", "r²SCAN single point, 74 runs (spin-polarised): from 31 s (80 atoms, 18 k-points) to 6.8 min (100 atoms, 48 k-points) on 16 vCPUs, summing to 2.8 h.", "phono3py and FourPhonon, phonon Boltzmann transport with three-phonon scattering and randomly sampled four-phonon processes, after a fit of force constants to given forces (20 atoms, 315 three-phonon q-points): 6.1 min on 16 vCPUs (AMD EPYC).", "Together these used 46 vCPU-hours."]}}